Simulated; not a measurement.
{"formula": "CdSeO4", "space_group": "Pmn2_1", "property": "electronic permittivity and Born charges", "method": {"name": "HSE06 perturbation theory, with the ions held, on the structure from r²SCAN", "program": "dft", "known_error": "In our tests of HSE06 on 19 crystals without moments, the electronic permittivity was typically 2% from the measured one, and at worst 35% too low."}, "notes": ["The indices and the reflectance, at normal incidence, hold well below the gap and above the vibrations, and the polarisability is by Clausius and Mossotti's relation. A single permittivity is a mean over directions, and the single index and the reflectance follow from the mean electronic permittivity. The principal indices are listed lowest first, and the birefringence is their spread.", "Tensors have x along a and y in the plane of a and b, and a Born tensor is that of the atom at its site's listed position, with a row for each direction of the field. An element's sites are numbered in the structure's order.", "The structure's stability wasn't tested in HSE06.", "The remaining notes are on the crystal's structure and ground state.", "The gap in r²SCAN is typically 20 to 30% too narrow, by our tests."], "values": {"electronic_permittivity": 3.13, "refractive_index": 1.77, "principal_refractive_indices": [1.763, 1.773, 1.773], "birefringence": 0.01, "reflectance_below_the_gap": 0.077, "electronic_polarisability_Å3_per_formula_unit": 8.05, "electronic_permittivity_tensor": [[3.11, 0, 0], [0, 3.14, 0], [0, 0, 3.14]], "born_charges_e": [{"site": "Cd", "mean": 2.65, "tensor": [[2.71, 0, 0], [0, 2.64, 0.1], [0, 0.14, 2.6]]}, {"site": "Se", "mean": 3.5, "tensor": [[3.49, 0, 0], [0, 3.55, -0.07], [0, 0.16, 3.47]]}, {"site": "O1", "mean": -1.47, "tensor": [[-0.94, 0, 0], [0, -2.07, -0.55], [0, -0.48, -1.41]]}, {"site": "O2", "mean": -1.47, "tensor": [[-0.97, 0, 0], [0, -1.38, -0.32], [0, -0.41, -2.07]]}, {"site": "O3", "mean": -1.6, "tensor": [[-2.14, -0.47, 0.11], [-0.28, -1.37, 0.28], [0.05, 0.22, -1.29]]}]}, "structure": {"cell": {"a": 6.602, "b": 4.948, "c": 4.968}, "sites": [["Cd", "2a", 0, 0.1024, 0], ["Se", "2a", 0, 0.653, 0.4604], ["O", "2a", 0, 0.3308, 0.3901], ["O", "2a", 0, 0.6895, 0.7883], ["O", "4b", 0.1958, 0.8082, 0.3179]], "relaxed_in": "r²SCAN", "starting_structure": "a calculated one from the Materials Cloud three-dimensional crystals database, as copied in the data set Massive Atomic Diversity"}, "ground_state": {"method": "r²SCAN", "program": "dft", "energy_above_hull_meV_per_atom": 8, "magnetic_order": "none"}, "notes_on_the_results": {"notes": ["The remaining notes are on the crystal's structure and ground state.", "The crystal lies 8 meV per atom above another structure of this formula, one from the Materials Project in space group Cmcm."]}, "run_times": {"this_property": ["HSE06 single point (12 atoms, 3×3×3 k-mesh): 11 s on 16 vCPUs (AMD EPYC).", "HSE06 DFPT permittivity and Born charges with their ground state (12 atoms, 3×3×3 k-mesh, further k-points of its own for the field's response): 41 s on 16 vCPUs (AMD EPYC).", "Together these used 14 vCPU-minutes."]}}